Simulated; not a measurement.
{"formula": "PbBiO2Cl", "space_group": "Cmcm", "property": "elastic stiffness", "method": {"name": "r²SCAN, from the stresses under strains of about 1% with the atoms relaxed, at 0 K", "program": "dft", "known_error": "In our tests of r²SCAN on semiconductors and insulators without moments, the bulk modulus was typically 6% from the measured one (167 crystals), and the shear modulus 4%, mostly too high (57)."}, "notes": ["The constants are the independent ones, in Voigt's notation, with x along a and y in the plane of a and b.", "The first three moduli are a polycrystal's, as Hill's means of Reuss's and Voigt's bounds, and they give the sound speeds and the Debye temperature. The hydrostatic bulk modulus is a single crystal's, in the limit of zero pressure. The minimum conductivity is Cahill's estimate of what vibrations alone would carry in the same solid fully disordered, at high temperature, and isn't the crystal's.", "An elastically stable crystal can still have unstable vibrations.", "The values leave out spin–orbit coupling.", "The remaining notes are on the crystal's structure and ground state.", "With spin–orbit coupling a gap in r²SCAN is usually too narrow, so it needn't be nearer the real one than the gap without."], "structure": {"cell": {"a": 5.649, "b": 12.501, "c": 5.592}, "sites": [["Pb", "4c", 0, 0.1064, 0.25], ["Bi", "4c", 0, 0.4118, 0.25], ["O", "8e", 0.2634, 0, 0], ["Cl", "4c", 0, 0.7549, 0.25]], "relaxed_in": "r²SCAN", "starting_structure": "a measured one from the Crystallography Open Database"}, "values": {"bulk_modulus_GPa": 52.1, "shear_modulus_GPa": 23.7, "young_modulus_GPa": 61.7, "poisson_ratio": 0.3, "elastically_stable": true, "elastic_constants_GPa": {"C11": 127, "C12": 26.1, "C13": 29.6, "C22": 61.9, "C23": 27.4, "C33": 147, "C44": 16.0, "C55": 19.1, "C66": 14.2}, "density_g_per_cm3": 8.13, "hydrostatic_bulk_modulus_GPa": 48.4, "bulk_modulus_bounds_GPa": [48.4, 55.8], "shear_modulus_bounds_GPa": [20.7, 26.7], "universal_anisotropy_index": 1.6, "bulk_over_shear_modulus": 2.2, "young_moduli_along_x_y_z_GPa": [114, 53.3, 132], "linear_compressibilities_along_x_y_z_per_TPa": [4.42, 12.7, 3.55], "longitudinal_sound_speed_km_per_s": 3.21, "transverse_sound_speed_km_per_s": 1.71, "mean_sound_speed_km_per_s": 1.91, "debye_temperature_K": 210, "minimum_lattice_thermal_conductivity_W_per_m_K": 0.5}, "measured": ["Measured on PbBiO2Cl (tetragonal Sillen X, I4/mmm): bulk modulus 56 GPa (powder, 300 K, high-pressure synchrotron XRD).", "Measured: density 8.16 g/cm³ (perite)."], "ground_state": {"method": "r²SCAN", "program": "dft", "energy_above_hull_meV_per_atom": 0, "magnetic_order": "none"}, "notes_on_the_results": {"notes": ["The remaining notes are on the crystal's structure and ground state.", "Without spin–orbit coupling, a wide gap in r²SCAN of an oxide of Bi is typically within about 10% of the measured edge of absorption."]}, "run_times": {"this_property": ["r²SCAN relaxation in a fixed cell for the elastic constants, 6 runs (10 atoms, 96 k-points): from 6 s to 11 s (both of those: 5 steps) on 16 vCPUs, summing to 54 s.", "r²SCAN relaxation in a fixed cell for the elastic constants (10 atoms, 96 k-points, 1 step): 14 s on 4 vCPUs (Intel Xeon).", "Together these used 15 vCPU-minutes."]}}